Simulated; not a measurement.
{"film": "amorphous La₂Si₂O₇", "gas": "HBr", "bond": "La–O", "reaction": "La–O + HBr → La–Br + H–O", "method": "Plane-wave PAW DFT in VASP 6.6.1, at Γ, in fixed periodic cells with one molecule and no spin. The learned potential PET-MAD, with D3(BJ), proposed paths from each bond's roomiest sides, chose the bonds that DFT repeats, and chose the optimiser's steps. r²SCAN+rVV10 converged every minimum and saddle on its own forces at 400 eV, and relaxed down both sides of each saddle. Vibrations, and the energies that an outcome or a doubt quotes, are also at those settings. The other energies are single points at those structures, at 600 eV and with harder PAW datasets for most non-metals, in r²SCAN+rVV10, r²SCAN, rev-vdW-DF2 and PBE0-D3(BJ), of which the last three may prefer other structures. The top and the products were also tried as a triplet and with opposed spins, in r²SCAN+rVV10.", "cells": "The film is modelled by 6 periodic cells, with no surface, which were chosen from 8 for a low energy, a wide gap and few dangling bonds. First the learned potential PET-MAD-S 1.6 quenched them from the melt at a median of about 70 K/ps, with springs to keep hot anions from pairing. r²SCAN, in an earlier build of our DFT code, then aged each by keeping whichever of over 100 local disturbances lowered it, and r²SCAN+rVV10 relaxed it to zero stress. This record uses 3 of them, with their atoms relaxed again in VASP.", "atoms_in_a_cell": {"La": 20, "O": 70, "Si": 20}, "check_against_measurements": "These reactions missed our check against the literature, which is thin, and covers only H₂O and H₂ at Si–O, Ge–O, Si–Si and Si–N. With zero-point energies, r²SCAN+rVV10's lowest energies of reaction were 0.5 to 1.6 eV under four measured enthalpies, in silica, a sodium silicate and amorphous silicon, with one sign right. That mean error of 1.1 eV, or 530% of their size, misses both our first mark of 35% and the looser 0.3 eV that replaced it. Looking afterwards, we found each measured value between our lowest and typical ones, so these quickly made cells' most strained bonds are probably weaker than those that such measurements see. Only two of three measured orders were right, as H₂ came out harder to free from silicon than from its nitride. Two barriers met their mark of 25% on average, which says little: H₂'s release from silicon was 36% too high, and SiO₂'s typical barrier for H₂O matched a value that a model only extrapolates from the growth of cracks.", "known_errors": "In 14 such reactions of small molecules, all four functionals put the top too low against CCSD(T), by 0.16 to 0.23 eV on average (12 to 18%). So their agreement doesn't bound the error, and a rate may be 10³ to 10⁴ times too high at 25 °C, though tunnelling would raise the true one. Their energies of reaction were 0.03 to 0.05 eV off (4 to 8%). At 26 bonds in films, none of them a sulphide or selenide, our second DFT code agreed in r²SCAN+rVV10 to about 0.01 eV (1 to 2%). So did a 2×2×2 mesh, but for In₂O₃ and silicon's Si–Si, where it was 0.05 to 0.08 eV higher (3 to 13%). The search can miss the molecule's lowest pose near a bond, which leaves a barrier too low. The rest is by the learned potential. In a cell twice as wide, tops moved by 0.05 eV on average (3%) and products by 0.08 eV (13%), mostly down. The choice of random bonds leaves a typical value unsure by about 0.2 eV (11% of a top, and 27% of an energy of reaction), and a lowest value depends on these cells' few most strained bonds. The search is less sure in a film with a metal. In three of six such cases, twice the effort found a top or products 0.3 to 0.4 eV lower (about half the lowest values' mean size). It moved medians by up to 0.4 eV (45% of their mean size) for H₂O, and by up to 1.9 eV (160%) for HBr in Al₂O₃, so a large molecule's typical values in a dense film mean little.", "definitions": "The molecule H–Y splits across one of the film's bonds M–X, to give M–Y and X–H. Here M is La, X is O, and Y is the molecule's Br. At a metal, Y usually ends among several cations, of which M is only one and needn't be the nearest, so a film's different bonds can give much the same products. Energies over the free gas include the strain of making room in a cell of fixed volume, which a surface would spare, and which can outweigh the bonds' own energies in a dense film or for a large molecule. The molecule reacts alone, inside the film. A second molecule, a surface, a charge or a radical can lower the barrier greatly. Other reactions, as where H goes to an atom that isn't bonded to M, weren't searched, and may be easier or end lower. These products too may lie lower once they have moved further apart. The top is the path's highest saddle, and the barrier counts from the lowest minimum found before it, which is usually the intact molecule near the bond or bound to M. Its way through the film to that minimum isn't included, and may be the slower step. The potential also proposed other forms of the molecule and of the products near the path's two ends, and the ways between those and the path weren't followed. The energy of reaction is that of the products' lowest form found. Where the film relaxed lower once the gas was taken away, energies count from that. Rates are for one bond, by harmonic transition-state theory, with no tunnelling or back reaction. Only the molecule, M, X and X's own H vibrate, none more softly than 60 cm⁻¹. A prefactor goes with the barrier as given, and so holds the zero-point term. The rate at 1 bar is the rate once there times the chance that a molecule is there, in equilibrium with an ideal gas, and free energies have each gas at 1 bar. The film needn't last at these temperatures.", "search": "The cells have 403 such bonds. The potential searched 24 at random, and 24 more whose tops or products were their cell's lowest in a quicker look at the rest. At the random ones it found the molecule falling apart once it was put there at 19, products that didn't last at 3 and the molecule splitting at another bond first at 2. Those counts aren't DFT's.", "summary_eV": {"the lowest top over the free gas": {"note": "Of the 6 bonds studied, the molecule falls apart with no barrier once it's put there at 5 and falls apart from a start with the bond already open at 1. The lowest start from which it falls apart lies about 0.6 eV under the free gas, in r²SCAN+rVV10."}, "the barrier at the bond with the lowest top": {"note": "Of the 6 bonds studied, the molecule falls apart with no barrier once it's put there at 5 and falls apart from a start with the bond already open at 1."}, "the lowest energy of reaction": {"r²SCAN+rVV10": -1.97, "r²SCAN": -1.54, "rev-vdW-DF2": -1.71, "PBE0-D3(BJ)": -2.04, "note": "M and X stay bonded."}, "a typical top over the free gas": {"note": "Of the 3 typical bonds studied, the molecule falls apart with no barrier once it's put there at 2 and falls apart from a start with the bond already open at 1."}, "a typical barrier": {"note": "None is given at a metal, where it would mostly measure dragging a bound molecule from another cation to a crowded bond."}, "a typical energy of reaction": {"r²SCAN+rVV10": 0.23, "r²SCAN": 0.66, "rev-vdW-DF2": 0.43, "PBE0-D3(BJ)": 0.15, "note": "It's over 3 bonds. M and X stay bonded at 2 of them. A doubt at one of them: With the gas taken from the path's start, the film relaxes to a form 0.42 eV over its first, so energies over the bare film may be too high by as much."}}, "methods_agree_on": {"the sign of the lowest energy of reaction": true, "the sign of a typical energy of reaction": true, "the order of their energies of reaction": true}, "bonds": [{"cell": 1, "atoms_M_and_X": [15, 65], "chosen_for": "being typical", "outcome": "Once put beside the bond, the molecule falls apart with no barrier. It was let go from a structure that the potential had relaxed with the molecule held together, which is no minimum, and which r²SCAN+rVV10 at 400 eV puts about 1.5 eV over the free gas. The products' lowest form is 0.29 eV under the path's own end. M and X stay bonded in the products.", "over_the_free_gas_and_the_bare_film_eV": {"products": {"r²SCAN+rVV10": 0.62, "r²SCAN": 1.04, "rev-vdW-DF2": 0.82, "PBE0-D3(BJ)": 0.43}}, "r²SCAN+rVV10": {"zero-point_energies_to_add_eV": {"products": 0.18}, "bare_film": {"M's_neighbours_Å": "O 2.33, O 2.46, O 2.50, O 2.52, O 2.56, O 2.58, O 2.70, O 3.02", "X's_neighbours_Å": "Si 1.64, La 2.52, La 2.64, La 2.86", "angles_at_X_from_M_degrees": [96, 113, 125], "distances_Å": {"M–X": 2.52}, "Bader_charges": {"M": 2.25, "X": -1.56}, "gap_at_Γ_eV": {"r²SCAN+rVV10": 4.9, "PBE0-D3(BJ)": 6.96}}, "products": {"distances_Å": {"M–X": 2.74, "M–Y": 3.21, "Y–H": 3.58, "X–H": 0.98}, "Bader_charges": {"M": 2.23, "X": -1.5, "Y": -0.68, "H": 0.66}, "Y's_neighbours_Å": "La 3.03, La 3.17, La 3.21, La 3.28", "other_bonds_changed": {"made": {"La–Br(Y)": 3}, "parted": {"La–O": 1, "La–O(X)": 1}}, "gap_at_Γ_eV": {"r²SCAN+rVV10": 4.31, "PBE0-D3(BJ)": 6.31}}, "atoms_about_M_in_the_products_Å": "La(M) 0.00 0.00 0.00; O 1.83 -1.16 -0.86; O 0.65 -1.44 1.80; O -1.29 -2.00 -0.48; O -1.93 0.96 1.42; O 0.31 2.08 1.55; O(X) 0.04 0.86 -2.60; O -2.29 0.50 -1.52; H(H) 0.19 -0.08 -2.86; O 2.53 0.68 1.51; Br(Y) 2.10 2.25 -0.92; Si -1.62 1.21 -2.77; O -0.63 -1.72 -3.00; O 3.01 0.02 -3.06; O -1.79 2.81 -2.79; O 2.72 3.31 1.79; O -1.98 0.67 -4.28; La 2.19 2.00 -3.94; Si -0.54 -2.04 -4.63; O 1.49 4.07 -3.01; O 0.09 -0.67 -5.30; Si -0.87 0.69 -5.52; O 0.14 1.93 -5.32", "rates": {"25 °C": {"free_energy_of_reaction_eV": 1.26}, "400 °C": {"free_energy_of_reaction_eV": 1.87}, "900 °C": {"free_energy_of_reaction_eV": 2.65}}}}, {"cell": 1, "atoms_M_and_X": [18, 65], "chosen_for": "being typical", "outcome": "Once put beside the bond, the molecule falls apart with no barrier. It was let go from a structure that the potential had relaxed with the molecule held together, which is no minimum, and which r²SCAN+rVV10 at 400 eV puts about 1.7 eV over the free gas. The products' lowest form is 0.39 eV under the path's own end. M and X stay bonded in the products.", "over_the_free_gas_and_the_bare_film_eV": {"products": {"r²SCAN+rVV10": 0.04, "r²SCAN": 0.47, "rev-vdW-DF2": 0.23, "PBE0-D3(BJ)": -0.06}}, "r²SCAN+rVV10": {"zero-point_energies_to_add_eV": {"products": 0.14}, "bare_film": {"M's_neighbours_Å": "O 2.39, O 2.41, O 2.43, O 2.44, O 2.45, O 2.54, O 2.64, O 3.03", "X's_neighbours_Å": "Si 1.64, La 2.52, La 2.64, La 2.86", "angles_at_X_from_M_degrees": [94, 98, 113], "distances_Å": {"M–X": 2.64}, "Bader_charges": {"M": 2.22, "X": -1.56}, "gap_at_Γ_eV": {"r²SCAN+rVV10": 4.9, "PBE0-D3(BJ)": 6.96}}, "products": {"distances_Å": {"M–X": 2.74, "M–Y": 2.9, "Y–H": 3.92, "X–H": 1.05}, "Bader_charges": {"M": 2.2, "X": -1.52, "Y": -0.67, "H": 0.66}, "Y's_neighbours_Å": "La 2.90, La 3.03, La 3.07, La 3.29, La 3.34", "other_bonds_changed": {"made": {"La–Br(Y)": 4, "La–O": 1}, "parted": {"La–O(X)": 1, "La–O": 1}}, "gap_at_Γ_eV": {"r²SCAN+rVV10": 4.74, "PBE0-D3(BJ)": 6.8}}, "atoms_about_M_in_the_products_Å": "La(M) 0.00 0.00 0.00; O 0.31 1.73 1.62; O 1.32 1.92 -0.78; O -2.06 1.25 -0.48; O -1.66 -0.48 1.76; O 2.30 -0.46 -0.96; O -2.00 -1.36 -1.03; O(X) 0.25 -2.67 -0.59; Br(Y) -0.02 0.11 -2.90; O 0.60 -1.75 2.27; Si -1.29 -2.79 -1.27; H(H) 1.15 -3.08 -0.94; La 2.63 -1.83 -2.92; O -1.19 -3.04 -2.87; O -1.99 -3.91 -0.34; O 2.49 -3.58 -1.40; La -0.14 -4.43 1.37; O 0.82 -2.29 -4.48; O 1.19 1.94 -4.80; O -1.73 0.34 -5.34; O 1.85 -5.31 0.47; Si 3.09 -4.76 -0.48", "rates": {"25 °C": {"free_energy_of_reaction_eV": 0.64}, "400 °C": {"free_energy_of_reaction_eV": 1.27}, "900 °C": {"free_energy_of_reaction_eV": 2.08}}}}, {"cell": 3, "atoms_M_and_X": [11, 74], "chosen_for": "being typical", "outcome": "With the bond already open, the molecule falls apart. It was let go from a structure that the potential had relaxed with the molecule held together, which is no minimum, and which r²SCAN+rVV10 at 400 eV puts about 1.8 eV over the free gas. ", "over_the_free_gas_and_the_bare_film_eV": {"products": {"r²SCAN+rVV10": 0.02, "r²SCAN": 0.47, "rev-vdW-DF2": 0.23, "PBE0-D3(BJ)": 0.09}}, "r²SCAN+rVV10": {"zero-point_energies_to_add_eV": {"products": 0.17}, "bare_film": {"M's_neighbours_Å": "O 2.39, O 2.40, O 2.41, O 2.44, O 2.46, O 2.49", "X's_neighbours_Å": "Si 1.63, La 2.46, La 2.51", "angles_at_X_from_M_degrees": [120, 132], "distances_Å": {"M–X": 2.46}, "Bader_charges": {"M": 2.26, "X": -1.54}, "gap_at_Γ_eV": {"r²SCAN+rVV10": 4.59, "PBE0-D3(BJ)": 6.68}}, "products": {"distances_Å": {"M–X": 4.6, "M–Y": 2.99, "Y–H": 3.3, "X–H": 0.99}, "Bader_charges": {"M": 2.2, "X": -1.49, "Y": -0.67, "H": 0.65}, "Y's_neighbours_Å": "La 2.99, La 3.09, La 3.11, La 3.21", "other_bonds_changed": {"made": {"La–O": 6, "La–O(X)": 1, "La–Br(Y)": 3, "La(M)–O": 3}, "parted": {"La–O": 6, "La(M)–O": 1}}, "gap_at_Γ_eV": {"r²SCAN+rVV10": 3.97, "PBE0-D3(BJ)": 6.04}}, "atoms_about_M_in_the_products_Å": "La(M) 0.00 0.00 0.00; O -1.29 2.01 0.31; O -0.74 -1.12 2.03; O 1.09 -2.10 -0.96; O -0.94 0.19 -2.39; O 1.04 1.66 -1.68; O -2.67 -0.11 -0.06; O 2.70 -0.15 -0.18; Br(Y) 1.49 1.41 2.18; La 3.37 1.67 -2.00; O -0.34 3.57 2.48; O(X) 3.37 3.12 0.37; O 1.24 4.51 -0.50; H(H) 3.96 3.33 1.12; Si 2.88 4.52 -0.40; O 5.29 1.26 -0.45; La 1.79 4.57 2.60; O 3.43 4.41 -1.90; O 3.16 5.69 0.67; O 4.21 4.15 2.80; Si 5.34 3.25 3.52", "rates": {"25 °C": {"free_energy_of_reaction_eV": 0.65}, "400 °C": {"free_energy_of_reaction_eV": 1.25}, "900 °C": {"free_energy_of_reaction_eV": 2.04}}}, "doubts": ["Some of these results are doubtful; see the notes after them."], "notes_on_the_results": {"doubts": ["With the gas taken from the path's start, the film relaxes to a form 0.42 eV over its first, so energies over the bare film may be too high by as much."]}}, {"cell": 3, "atoms_M_and_X": [15, 25], "chosen_for": "a low top", "outcome": "Once put beside the bond, the molecule falls apart with no barrier. It was let go from a structure that the potential had relaxed with the molecule held together, which is no minimum, and which r²SCAN+rVV10 at 400 eV puts about 0.6 eV under the free gas. M and X stay bonded in the products.", "over_the_free_gas_and_the_bare_film_eV": {"products": {"r²SCAN+rVV10": -1.59, "r²SCAN": -1.17, "rev-vdW-DF2": -1.34, "PBE0-D3(BJ)": -1.69}}, "r²SCAN+rVV10": {"zero-point_energies_to_add_eV": {"products": 0.16}, "bare_film": {"M's_neighbours_Å": "O 2.40, O 2.43, O 2.43, O 2.45, O 2.64, O 2.77, O 2.85, O 2.97, O 2.99", "X's_neighbours_Å": "Si 1.61, La 2.40, La 2.53", "angles_at_X_from_M_degrees": [103, 134], "distances_Å": {"M–X": 2.4}, "Bader_charges": {"M": 2.23, "X": -1.54}, "gap_at_Γ_eV": {"r²SCAN+rVV10": 4.59, "PBE0-D3(BJ)": 6.68}}, "products": {"distances_Å": {"M–X": 2.65, "M–Y": 3.56, "Y–H": 2.17, "X–H": 1.0}, "Bader_charges": {"M": 2.23, "X": -1.47, "Y": -0.69, "H": 0.61}, "Y's_neighbours_Å": "La 3.02, La 3.27, La 3.56", "other_bonds_changed": {"made": {"La–Br(Y)": 2, "La–O": 1}, "parted": {"La–O": 1}}, "gap_at_Γ_eV": {"r²SCAN+rVV10": 4.68, "PBE0-D3(BJ)": 6.69}}, "atoms_about_M_in_the_products_Å": "La(M) 0.00 0.00 0.00; O -1.26 1.76 -1.00; O -1.79 -1.03 -1.22; O -0.60 -2.07 1.15; O 1.58 -1.26 -1.69; O(X) 0.73 -0.09 2.54; O -2.34 0.05 1.45; O 2.30 1.24 0.86; O 1.15 1.62 -1.96; H(H) 0.12 0.68 2.73; Si 2.26 0.61 2.35; Br(Y) -0.54 2.69 2.26; O 3.46 -0.43 2.54; O 1.12 -2.97 3.01; O 2.18 1.62 3.62; La -0.03 -1.61 4.61; O -1.88 0.02 4.71", "rates": {"25 °C": {"free_energy_of_reaction_eV": -0.98}, "400 °C": {"free_energy_of_reaction_eV": -0.39}, "900 °C": {"free_energy_of_reaction_eV": 0.37}}}}, {"cell": 3, "atoms_M_and_X": [15, 67], "chosen_for": "a low top", "no_result": "r²SCAN+rVV10 gave no result here. The products didn't come to rest."}, {"cell": 3, "atoms_M_and_X": [15, 85], "chosen_for": "low products", "outcome": "Once put beside the bond, the molecule falls apart with no barrier. It was let go from a structure that the potential had relaxed with the molecule held together, which is no minimum, and which r²SCAN+rVV10 at 400 eV puts about 0.3 eV under the free gas. M and X stay bonded in the products.", "over_the_free_gas_and_the_bare_film_eV": {"products": {"r²SCAN+rVV10": -1.97, "r²SCAN": -1.54, "rev-vdW-DF2": -1.71, "PBE0-D3(BJ)": -2.04}}, "r²SCAN+rVV10": {"zero-point_energies_to_add_eV": {"products": 0.16}, "bare_film": {"M's_neighbours_Å": "O 2.40, O 2.43, O 2.43, O 2.45, O 2.64, O 2.77, O 2.85, O 2.97, O 2.99", "X's_neighbours_Å": "La 2.16, La 2.29, La 2.64", "angles_at_X_from_M_degrees": [95, 138], "distances_Å": {"M–X": 2.64}, "Bader_charges": {"M": 2.23, "X": -1.31}, "gap_at_Γ_eV": {"r²SCAN+rVV10": 4.59, "PBE0-D3(BJ)": 6.68}}, "products": {"distances_Å": {"M–X": 3.03, "M–Y": 3.65, "Y–H": 2.91, "X–H": 0.98}, "Bader_charges": {"M": 2.23, "X": -1.33, "Y": -0.7, "H": 0.62}, "Y's_neighbours_Å": "La 3.01, La 3.20, La 3.65", "other_bonds_changed": {"made": {"La–Br(Y)": 2}, "parted": {"La–O": 1}}, "gap_at_Γ_eV": {"r²SCAN+rVV10": 4.28, "PBE0-D3(BJ)": 6.22}}, "atoms_about_M_in_the_products_Å": "La(M) 0.00 0.00 0.00; O -1.38 1.74 -0.97; O 0.60 -0.22 2.38; O -1.94 -1.00 -1.18; O -0.80 -2.09 1.13; O 1.47 -1.25 -1.70; O 2.19 1.27 0.88; O 1.01 1.65 -1.94; H(H) -1.63 -0.05 2.26; O(X) -2.46 0.03 1.76; Br(Y) -0.79 2.73 2.29; La -3.15 -2.03 0.72; La -3.54 1.72 2.97; O -2.07 0.09 4.70", "rates": {"25 °C": {"free_energy_of_reaction_eV": -1.36}, "400 °C": {"free_energy_of_reaction_eV": -0.78}, "900 °C": {"free_energy_of_reaction_eV": -0.04}}}}, {"cell": 3, "atoms_M_and_X": [16, 64], "chosen_for": "a low top", "outcome": "Once put beside the bond, the molecule falls apart with no barrier. It was let go from a structure that the potential had relaxed with the molecule held together, which is no minimum, and which r²SCAN+rVV10 at 400 eV puts about 0.4 eV under the free gas. M and X stay bonded in the products.", "over_the_free_gas_and_the_bare_film_eV": {"products": {"r²SCAN+rVV10": -1.42, "r²SCAN": -1.01, "rev-vdW-DF2": -1.21, "PBE0-D3(BJ)": -1.53}}, "r²SCAN+rVV10": {"zero-point_energies_to_add_eV": {"products": 0.16}, "bare_film": {"M's_neighbours_Å": "O 2.31, O 2.39, O 2.41, O 2.48, O 2.54, O 2.71, O 2.73", "X's_neighbours_Å": "Si 1.63, La 2.41, La 2.66", "angles_at_X_from_M_degrees": [97, 121], "distances_Å": {"M–X": 2.41}, "Bader_charges": {"M": 2.23, "X": -1.55}, "gap_at_Γ_eV": {"r²SCAN+rVV10": 4.59, "PBE0-D3(BJ)": 6.68}}, "products": {"distances_Å": {"M–X": 2.74, "M–Y": 3.35, "Y–H": 2.23, "X–H": 0.99}, "Bader_charges": {"M": 2.22, "X": -1.48, "Y": -0.7, "H": 0.62}, "Y's_neighbours_Å": "La 3.06, La 3.28, La 3.35", "other_bonds_changed": {"made": {"La–Br(Y)": 2}}, "gap_at_Γ_eV": {"r²SCAN+rVV10": 4.69, "PBE0-D3(BJ)": 6.63}}, "atoms_about_M_in_the_products_Å": "La(M) 0.00 0.00 0.00; O 0.66 2.08 0.84; O -0.06 -2.25 0.65; O -2.18 -1.08 -0.27; O 2.40 -0.74 0.39; O -0.62 -0.08 2.59; O -2.02 1.45 1.05; O(X) -0.04 1.77 -2.09; H(H) 0.27 1.05 -2.70; Si -1.63 -2.48 0.37; Br(Y) -0.51 -0.98 -3.17; O -2.80 1.24 -1.88; Si -1.64 2.16 -2.55; La 1.89 3.49 -0.87; O -1.65 3.66 -1.85; O -1.87 2.17 -4.13", "rates": {"25 °C": {"free_energy_of_reaction_eV": -0.82}, "400 °C": {"free_energy_of_reaction_eV": -0.24}, "900 °C": {"free_energy_of_reaction_eV": 0.5}}}}], "run_times": ["r²SCAN+rVV10 relaxation of the film alone, in VASP, 3 runs (110 atoms): 386 to 2,572 s each on 16 vCPUs (AMD EPYC, Intel Xeon).", "a search for the reaction's paths with the learned potential PET-MAD and D3(BJ), 3 runs (112 atoms): 6,286 to 7,637 s each on 8 vCPUs (AMD EPYC).", "r²SCAN+rVV10 search for the saddle and its two sides, in VASP, with the learned potential PET-MAD choosing the steps, 7 runs (112 atoms): 934 to 2,391 s each on 16 vCPUs (AMD EPYC).", "r²SCAN+rVV10 relaxation of the products, in VASP, with the learned potential PET-MAD choosing the steps, 7 runs (112 atoms): 607 to 1,439 s each on 16 vCPUs (AMD EPYC, Intel Xeon).", "single points in r²SCAN+rVV10, then rev-vdW-DF2, then r²SCAN, then PBE0-D3(BJ), in VASP, 9 runs (2 to 112 atoms): 338 to 9,352 s each on 16 vCPUs (AMD EPYC, Intel Xeon).", "r²SCAN+rVV10 vibrations of the reacting atoms, by finite differences, in VASP, 12 runs (110 to 112 atoms): 1,695 to 5,078 s each on 16 vCPUs (AMD EPYC, Intel Xeon).", "r²SCAN+rVV10 single points with no spin, opposed spins and as a triplet, in VASP, 6 runs (112 atoms): 1,907 to 4,660 s each on 16 vCPUs (AMD EPYC, Intel Xeon).", "r²SCAN+rVV10 relaxation of the film once the gas is taken out, in VASP, with the learned potential PET-MAD choosing the steps, 6 runs (110 atoms): 691 to 2,995 s each on 16 vCPUs (AMD EPYC, Intel Xeon).", "r²SCAN+rVV10 relaxation and vibrations of the free gas, in VASP (2 atoms): 370 s on 16 vCPUs (AMD EPYC)."]}